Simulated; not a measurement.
{"formula": "LaAl2Ge2", "space_group": "I4/mmm", "property": "plasma frequency and Fermi velocity", "method": {"name": "r²SCAN", "program": "The DFT code and BoltzTraP2 26.3.1", "known_error": "In our tests on 28 metals, its plasma frequencies missed the measured ones by 13% in the median and were mostly too high, most of all in the magnets Fe and FeSn, at 1.7 and 2.6 times the measured."}, "notes": ["BoltzTraP2 interpolated the bands from 187 irreducible k-points. The sums over the Fermi surface are at 300 K, without spin–orbit coupling. The plasma frequency is Drude's, unscreened. All electrons are taken to have one mean free path λ, which isn't calculated. Correlations that make electrons heavier are left out."], "values": {"plasma_frequency_eV": 4.89, "rms_fermi_velocity_1e5_m_per_s": 7.07, "resistivity_times_mean_free_path_1e-16_ohm_m2": 15.2, "lowest_plasma_frequency_eV": 4.08, "highest_plasma_frequency_eV": 6.2, "resistivity_times_mean_free_path_along_best_axis_1e-16_ohm_m2": 9.9, "resistivity_times_mean_free_path_along_worst_axis_1e-16_ohm_m2": 20.8}, "structure": {"cell": {"a": 4.101, "c": 12.254}, "sites": [["La", "2a", 0, 0, 0], ["Al", "4d", 0, 0.5, 0.25], ["Ge", "4e", 0, 0, 0.3784]], "relaxed_in": "r²SCAN", "starting_structure": "a calculated one from the Alexandria database"}, "ground_state": {"method": "r²SCAN", "program": "dft", "energy_above_hull_meV_per_atom": 99, "magnetic_order": "none"}, "notes_on_the_results": {"notes": ["The plasma frequency is 4.08 eV in the ab plane and 6.20 along c, with a root mean square of 4.89. On their own k-mesh, these sums have 0.38 states per eV and atom at the Fermi level.", "The resistivity times λ is 20.8 × 10⁻¹⁶ Ω m² in the ab plane and 9.90 along c, with a harmonic mean of 15.2.", "The remaining notes are on the crystal's structure and ground state.", "The crystal lies 99 meV per atom above another structure of this formula, a measured one (COD 1537015) in space group P-3m1."]}, "run_times": {"this_property": ["r²SCAN single point with band energies, 3 runs (5 atoms, 512 k-points): from 11 s (bands at 87 k-points) to 24 s (bands at 320 k-points) on 4 vCPUs (Intel Xeon), summing to 50 s.", "BoltzTraP2, band interpolation and Boltzmann transport, 2 runs (5 atoms, 4 bands): 8 s (187 irreducible k-points) and 10 s (87 irreducible k-points) on 4 vCPUs (Intel Xeon).", "Together these used 4.5 vCPU-minutes."]}}